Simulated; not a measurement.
{"formula": "Ti2N2BrCl", "space_group": "Pmm2", "property": "Bader charges", "method": {"name": "r²SCAN+rVV10, with Bader's analysis of the density", "program": "our DFT code", "known_error": "In our tests on over 100 crystals, our DFT code's and VASP's mean charges of an element differed by 0.01 e in the median, and by about 0.3 e at most, in perchlorates, where our DFT code's match a calculation with all the electrons."}, "notes": ["A Bader charge is not an oxidation state: in a salt it's usually smaller, and in an alloy it also counts how the atoms share the space.", "Our own script averages the atoms' charges, and gives any maximum of the density on a bond between two like atoms of a non-metal or metalloid to those atoms."], "caution": "The crystal's structure or ground state is in some doubt; see the notes after the results.", "structure": {"cell": {"a": 3.304, "b": 3.917, "c": 8.07}, "sites": [["Ti", "1a", 0, 0, 0], ["Ti", "1d", 0.5, 0.5, 0.1891], ["N", "1b", 0, 0.5, 0.0503], ["N", "1c", 0.5, 0, 0.1391], ["Br", "1b", 0, 0.5, 0.4349], ["Cl", "1c", 0.5, 0, 0.7734]], "relaxed_in": "r²SCAN+rVV10", "starting_structure": "a calculated one from the Open Quantum Materials Database"}, "values": {"mean_charges_e": {"Ti": 2.07, "N": -1.49, "Br": -0.54, "Cl": -0.63}, "mean_basin_volumes_Å3": {"Ti": 7.8, "N": 13.4, "Br": 32.9, "Cl": 29.1}}, "ground_state": {"method": "r²SCAN+rVV10", "program": "our DFT code", "energy_above_hull_meV_per_atom": 2, "magnetic_order": "none"}, "notes_on_the_results": {"notes": ["The remaining notes are on the crystal's structure and ground state.", "At its size, the gap in r²SCAN+rVV10 is typically 20 to 40% too narrow, by our tests, and can be under half the real one."]}, "run_times": {"this_property": ["Our DFT code, r²SCAN+rVV10 single point with Bader charges (6 atoms, 378 k-points): 20 s on 4 vCPUs (Intel Xeon)."]}}